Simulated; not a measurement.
{"formula": "Sb2S3", "space_group": "Pnma", "property": "relaxed structure and formation energy", "method": {"name": "r²SCAN+rVV10", "program": "our DFT code", "known_error": "On crystals of molecules or chains in our tests, it missed measured formation enthalpies by 0.07 eV per atom and volumes by 3% on average. Its competing phases and elements may have used one too. Put on one zero, their energies agreed within 0.13 meV per atom in nine of ten, but about one magnetic run in fifty ended in another state."}, "notes": ["The values with spin–orbit coupling rest on a further run, with no atom moved. All the others leave it out. In our tests on six compounds, our DFT code and VASP differed by 0.01 eV per atom on average in the coupling's effect on the formation energy.", "The hull is built from a list of measured and predicted phases of these elements, in the same method. Most of those were relaxed by a learned potential and then loosely by DFT, which in a few left the potential's cell as it was.", "A label such as Sb1 counts that element's sites, in the structure's order.", "The formation energy is relative to rhombohedral Sb and orthorhombic S₈.", "The gap in r²SCAN+rVV10 is typically 20 to 30% too narrow, by our tests."], "structure": {"cell": {"a": 11.479, "b": 3.842, "c": 11.215}, "sites": [["Sb", "4c", 0.0289, 0.25, 0.1732], ["Sb", "4c", 0.3526, 0.25, 0.965], ["S", "4c", 0.0496, 0.25, 0.6223], ["S", "4c", 0.2045, 0.25, 0.3091], ["S", "4c", 0.376, 0.25, 0.5608]], "relaxed_in": "r²SCAN+rVV10", "before_relaxation": {"source": "a calculated one from the Materials Project", "space_group": "Pmn2_1", "cell": {"a": 3.877, "b": 12.201, "c": 11.214}, "sites": [["Sb", "2a", 0, 0.1044, 0], ["Sb", "2a", 0, 0.2807, 0.3643], ["Sb", "2a", 0, 0.6149, 0.566], ["Sb", "2a", 0, 0.7852, 0.208], ["S", "2a", 0, 0.1279, 0.5895], ["S", "2a", 0, 0.2896, 0.9063], ["S", "2a", 0, 0.4433, 0.219], ["S", "2a", 0, 0.626, 0.9745], ["S", "2a", 0, 0.8007, 0.6566], ["S", "2a", 0, 0.9525, 0.3435]]}}, "values": {"formation_energy_eV_per_atom": -0.319, "energy_above_hull_meV_per_atom": 0, "cohesive_energy_eV_per_atom": 3.28, "band_gap_eV": 1.47, "gap_is_direct": false, "least_direct_gap_eV": 1.6, "density_g_per_cm3": 4.56, "volume_Å3_per_atom": 24.73, "magnetic_order": "none", "formation_energy_with_spin_orbit_eV_per_atom": -0.309, "band_gap_with_spin_orbit_eV": 1.42, "least_direct_gap_with_spin_orbit_eV": 1.48, "dimensions_of_bonding": 1, "is_polar": false, "nearest_neighbours_Å": {"Sb–S": 2.46}, "neighbours": {"Sb1": "6 S (3 at 2.53 to 2.54 and 3 at 3.12 to 3.16 Å) [SbS₃ trigonal pyramid; 1 more S at 3.73 Å]", "Sb2": "5 S (1 at 2.46, 2 at 2.68 and 2 at 2.84 Å)", "S1": "5 Sb (1 at 2.46, 2 at 2.84 and 2 at 3.12 Å)", "S2": "3 Sb (1 at 2.53 and 2 at 2.68 Å)", "S3": "3 Sb (2 at 2.54 and 1 at 3.16 Å, the nearest two 98° apart)"}, "shortest_distances_of_other_pairs_Å": {"Sb–Sb": 3.84}, "lowest_mixture_of_other_formulas": [{"formula": "Sb4S5", "space_group": "P2_1/m", "share_of_atoms": 0.6, "formation_energy_eV_per_atom": -0.246, "structure_is_by_analogy": true}, {"formula": "SbS2", "space_group": "C2/m", "share_of_atoms": 0.4, "formation_energy_eV_per_atom": -0.259, "structure_is_by_analogy": true}], "energy_above_that_mixture_meV_per_atom": -68}, "measured": ["Measured at 293 K: a = 11.314 Å, b = 3.837 Å and c = 11.234 Å (Kyono et al., Physics and Chemistry of Minerals, 2002; COD 9007051). The relaxed volume is 1.4% larger. In the measured cell, the relaxed fractional coordinates put every atom within 0.04 Å of its measured place.", "The measured band gap is 1.7 eV, at an unstated temperature, from the onset of absorption, on a thin single-crystal flake, taken here to be of the form with space group Pnma (Yang et al., Nature Communications, 2019).", "The measured bulk modulus is 27.2 GPa, at 300 K, by x-ray diffraction under pressure, on a powder (Efthimiopoulos et al., Scientific Reports, 2016).", "The measured hardness is 0.883 GPa, a Vickers mean over 0.58 to 1.27 GPa, by microindentation, on polished sections of the mineral (Young, thesis, 1961).", "The measured melting point is 823 K (quoted by Seko et al., arXiv:1310.1546, 2013).", "The measured heat capacity is 23.95 J/(K·mol of atoms), at 298 K (assessed by Robie and Hemingway, U.S. Geological Survey Bulletin 2131, 1995).", "The measured standard entropy is 36.4 J/(K·mol of atoms), at 298 K (assessed by Robie and Hemingway, U.S. Geological Survey Bulletin 2131, 1995).", "A measured gap includes the effects of vibrations and of spin–orbit coupling, which usually narrow it, and an optical one is lower again by the exciton's binding. Where the gap is indirect, a value that isn't said to be direct or indirect may be the lowest direct gap.", "Measured: band gap 1.7 eV (orthorhombic, 300 K).", "Measured: band gap 1.7 eV (antimonite).", "Measured: band gap 1.62 eV.", "Measured: cohesive energy 3.12 eV per atom (heats of formation).", "Measured: density 4.6 g/cm³ (black, 298 K).", "Measured: density 4.6 g/cm³ (293 K).", "Measured: density 4.63 g/cm³ (stibnite, calculated from X-ray cell).", "Measured: formation enthalpy -36 kcal/mol, or -0.312 eV/atom (298 K).", "Measured: formation enthalpy -36 kcal/mol (298 K).", "Measured: smallest direct gap 1.72 eV (single crystal, direct, optical absorption).", "Measured: smallest direct gap 1.72 eV (single crystal, optical absorption).", "Measured: volume 24.25 Å³/atom (diffraction).", "Measured: volume 24.38 Å³/atom (293 K, diffraction).", "Measured: volume 24.41 Å³/atom (diffraction)."], "notes_on_the_results": {"notes": ["DFT reaches this structure both by itself and after a learned potential has taken the relaxation's first steps. No distortion of lower symmetry was looked for, except any that an order of spins or orbitals brings, so the crystal may be unstable against one.", "The crystal's relaxation began in space group Pmn2_1 with 20 atoms in the primitive cell, and ended within 0.03 Å of the higher symmetry of space group Pnma.", "Through its 6 S, Sb1 shares edges with 7 Sb, and corners with 2 Sb (Sb–S–Sb 170°). Through its 5 S, Sb2 shares edges with 7 Sb, and corners with 2 Sb (Sb–S–Sb 170°).", "The strongest bonds, judged by their lengths, form chains, and the shortest contact between those is Sb–S at 3.16 Å.", "Only estimates put some other structures of this formula higher, so one may still be lower. They rest partly on a stored DFT result in ABINIT's r²SCAN, shifted by a fit to the scale of our DFT code's r²SCAN+rVV10, and partly on a structure that a learned potential relaxed, and DFT didn't. The nearest are in space groups P-1 and C2/m, and are estimated to lie about 45 and 45 meV per atom higher.", "The relaxed crystal is itself among the listed phases, one from the Materials Project, and the Materials Project or the COD lists a sample in its space group.", "No moments survive from a start with parallel spins.", "The band gap is indirect, from Γ to the zone-boundary point k = (0, 0, 0.5). At their nearest, the two edges' k-points lie 0.28 Å⁻¹ apart. The least direct gap lies at Γ. Here k is in the reciprocal axes of the conventional cell."]}, "run_times": {"relaxation_and_ground_state": ["Our DFT code, r²SCAN+rVV10 single point, 3 runs (20 atoms): from 12 s (12 k-points) to 38 s (20 k-points, spin-polarised) on 4 vCPUs (AMD EPYC), summing to 84 s.", "Our DFT code, r²SCAN+rVV10 relaxation, 4 runs (20 atoms): from 12 s (12 k-points, 6 steps) to 23 s (20 k-points, 10 steps) on 16 vCPUs (AMD EPYC), summing to 64 s.", "Our DFT code, r²SCAN+rVV10 single point with band energies, 3 runs (20 atoms, 20 k-points): from 6 s (bands at 18 k-points) to 9 s (bands at 16 k-points) on 16 vCPUs (AMD EPYC), summing to 24 s.", "Our DFT code, r²SCAN+rVV10 single point with band energies, 2 runs (20 atoms, 20 k-points, bands at 8 k-points): 15 to 17 s each on 4 vCPUs (AMD EPYC).", "Our DFT code, r²SCAN+rVV10+SOC single point with band energies (20 atoms, 12 k-points, bands at 13 k-points): 28 s on 16 vCPUs (AMD EPYC).", "Together these used 39 vCPU-minutes."]}}